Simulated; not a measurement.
{"formula": "Rb2CaPaSe4", "space_group": "P2/m", "property": "band gap", "method": {"name": "HSE06, without phonons or spin–orbit coupling", "program": "dft", "known_error": "We have no test on such magnets, and in our tests on four magnetic dioxides of actinides HSE06 missed the measured gap by 0.3 eV on average."}, "notes": ["Whether the gap is direct is judged in the zone of the magnetic cell, which is twice as large as the crystal's primitive cell and folds its bands.", "Spin–orbit coupling, which is left out, splits a partly filled f shell, and may change this gap markedly.", "The remaining notes are on the crystal's structure and ground state.", "Few compounds of Pa have been made, so a missing competing phase is likelier than usual.", "A partly filled 5f shell has several states in r²SCAN, and a calculation can end in one that is up to 0.1 eV per atom above the lowest, with another gap and another ranking of the magnetic orders.", "r²SCAN puts the filled 5f levels of protactinium too high and the empty ones too low, so the real gap may be much wider than r²SCAN's.", "r²SCAN+rVV10 can choose the wrong magnetic order, or give one to a crystal that really has none."], "caution": "The crystal's structure or ground state is in some doubt; see the notes after the results.", "structure": {"cell": {"a": 7.398, "b": 4.321, "c": 8.249, "beta": 107.47}, "sites": [["Rb", "1a", 0, 0, 0], ["Rb", "1e", 0.5, 0.5, 0], ["Ca", "1f", 0, 0.5, 0.5], ["Pa", "1g", 0.5, 0, 0.5], ["Se", "2m", 0.2453, 0, 0.6983], ["Se", "2n", 0.2756, 0.5, 0.3004]], "relaxed_in": "r²SCAN+rVV10", "starting_structure": "a calculated one from the Alexandria database"}, "values": {"band_gap_eV": 2.21, "gap_type": "indirect, but nearly direct", "least_direct_gap_eV": 2.22, "band_gap_with_spin_orbit_eV": null}, "ground_state": {"method": "r²SCAN+rVV10", "program": "dft", "energy_above_hull_meV_per_atom": 0, "band_gap_eV": 0.84, "band_gap_with_spin_orbit_eV": 0.68, "magnetic_order": "antiferromagnetic"}, "notes_on_the_results": {"notes": ["HSE06 with spin–orbit coupling isn't set up here for magnets. The change that the coupling makes in r²SCAN+rVV10 would leave a gap of 2.05 eV, but what it does to this partly filled shell there needn't hold in HSE06.", "The remaining notes are on the crystal's structure and ground state.", "The ground state's moments on protactinium are the spins alone, without the orbital moments that spin–orbit coupling brings. The real moments on protactinium, and their order, may be quite different, or they may vanish."]}, "run_times": {"this_property": ["HSE06 single point with band energies (16 atoms, 20 k-points, bands at 7 k-points, spin-polarised): 17 min on 16 vCPUs (Intel Xeon).", "HSE06 single point with band energies (16 atoms, 20 k-points, bands at 7 k-points, spin-polarised): 9.3 min on 32 vCPUs (Intel Xeon).", "PBEsol+U single point, 3 runs (16 atoms, 6 k-points, spin-polarised): 21 s to 2.5 min each on 4 vCPUs (Intel Xeon), summing to 3.5 min.", "PBEsol+U search for the lowest filling of the orbitals (16 atoms, 6 k-points, spin-polarised, light settings): 7.5 min on 4 vCPUs (Intel Xeon).", "Together these used 10 vCPU-hours."]}}